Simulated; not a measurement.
{"formula": "AgGaP2Se6", "space_group": "P-31c", "property": "spin–orbit splittings at the band edges", "method": {"name": "r²SCAN with spin–orbit coupling", "program": "dft", "known_error": "In our tests on 11 semiconductors with no atom heavier than tellurium, r²SCAN's split-off energies were typically 5% under the measured ones (in Carrier and Wei, arXiv:cond-mat/0403409), while its gaps are usually too narrow, and its spin splittings have had only one test against measurement (Sakano et al., arXiv:1205.3005)."}, "notes": ["The bands, and so the gap, were made self-consistent with spin–orbit coupling, with no atom moved.", "The crystal has an inversion, which with time reversal keeps every level twofold, so no band's spins are split.", "The remaining notes are on the crystal's structure and ground state.", "A real form can lie above another if it is made at high pressure or temperature. DFT can also misrank two forms, as r²SCAN puts rutile above anatase, and hcp Co above bcc.", "r²SCAN+rVV10 puts Cu's and Ag's filled d levels too high, so such a compound's gap is typically 0.6 to 1.1 eV too narrow, and can close."], "caution": "The crystal's structure or ground state is in some doubt; see the notes after the results.", "structure": {"cell": {"a": 6.372, "c": 13.404}, "sites": [["Ag", "2c", "1/3", "2/3", 0.25], ["Ga", "2a", 0, 0, 0.25], ["P", "4f", "1/3", "2/3", 0.6665], ["Se", "12i", 0.0171, 0.32, 0.6222]], "relaxed_in": "r²SCAN+rVV10", "starting_structure": "a measured one from the Crystallography Open Database"}, "values": {"r²SCAN_gap_without_the_coupling_eV": 0.82, "r²SCAN_gap_with_the_coupling_eV": 0.82, "valence_top_at": "M", "conduction_bottom_at": "Γ", "valence_spin_splitting_meV": 0, "valence_spin_splitting_coefficient_α_eV_Å": 0, "conduction_spin_splitting_meV": 0, "conduction_spin_splitting_coefficient_α_eV_Å": 0}, "measured": ["Measured on AgGaP2Se6 (β, trigonal): band gap 1.91 eV.", "Measured on AgGaP2Se6 (α, orthorhombic, Pbca): band gap 2.6 eV."], "ground_state": {"method": "r²SCAN+rVV10", "program": "dft", "energy_above_hull_meV_per_atom": 6, "magnetic_order": "none"}, "notes_on_the_results": {"notes": ["Without the coupling, the valence edge at M has three levels within 187 meV. With it, the second pair of levels there lies 135 meV lower than the first, and the third 208 meV lower. The closest fit to one threefold level has a split-off energy of 81 meV. That doesn't count as a value, since unrelated levels can fit an energy so far under their spread by chance.", "Without the coupling, the conduction edge isn't a threefold level that lies clear of the other bands, so it gets no split-off energy.", "The remaining notes are on the crystal's structure and ground state.", "The crystal lies 6 meV per atom above another structure of this formula, a measured one (COD 1509346) in space group Pbca."]}, "run_times": {"this_property": ["r²SCAN single point, 2 runs (20 atoms): 14 s (32 k-points) and 25 s (108 k-points) on 4 vCPUs (AMD EPYC).", "r²SCAN single point with band energies, 3 runs (20 atoms, 75 k-points): from 13 s (bands at 33 k-points) to 18 s (bands at 54 k-points) on 16 vCPUs (AMD EPYC), summing to 44 s.", "r²SCAN+SOC single point with band energies (20 atoms, 48 k-points, with a search for the band edges over many further k-points): 35 s on 16 vCPUs (AMD EPYC).", "Together these used 24 vCPU-minutes."]}}